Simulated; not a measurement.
{"formula": "HgCdO2", "space_group": "C2/m", "property": "point defect", "of": {"defect": "Cl on O's site"}, "method": {"name": "r²SCAN supercell at one k-point, searched from several starting structures in PBEsol, relaxed in VASP, given its energies by single points in our DFT code, corrected for its size, and set against HSE06's band edges, with VASP's changes of energy in a larger supercell of 128 atoms", "program": "VASP 6.6.1 for the supercells' structures, with our DFT code for their energies, our DFT code for the band edges and the permittivity, and pydefect 0.10.1 for the correction", "known_error": "Twenty donors' levels were 0.15 eV from measured ones on average, but the seven deeper than 0.1 eV were 0.4 off and the worst 1.4; formation energies were 0.5 eV off for Schottky and Frenkel pairs, nearly all in halides, and a like calculation of neutral oxygen vacancies was 0.8 eV off; those tests had no larger supercell. All those tests but the oxygen vacancies' had VASP's energies for the supercells, and not our DFT code's. The cells weren't relaxed again in our DFT code, which would usually change the energies only slightly."}, "notes": ["Charges from +1 to −1 were calculated, in a supercell of 64 atoms whose images lie 10.5 Å apart. There, at one mean-value k-point, away from Γ, VASP relaxed 15 defect structures with PBEsol, and then, with r²SCAN, the best at each charge that the defect held. A relaxation stops, often at its first step in the second functional, once it is predicted to gain under 4 meV more in the first or 8 meV in the second, and that gain is counted. One that runs out of steps may have up to 50 meV left. The size correction (after Kumagai and Oba) uses a static permittivity of 7.7 to 10.9 by axis.", "Only the nearest neighbours are listed, so longer bonds may be left out.", "The remaining notes are on the crystal's structure and ground state.", "The gap of an oxide of Zn, Cd, In or tetravalent Sn in r²SCAN is often half the real one."], "caution": "Some of these results are doubtful; see the notes after them.", "structure": {"cell": {"a": 6.036, "b": 3.473, "c": 6.241, "beta": 99.71}, "sites": [["Hg", "2a", 0, 0, 0], ["Cd", "2d", 0, 0.5, 0.5], ["O", "4i", 0.1336, 0, 0.3123]], "relaxed_in": "r²SCAN", "starting_structure": "a calculated one from the Materials Project"}, "values": {"host_band_gap_eV": 1.93, "stable_charges": [1, 0], "further_charges_may_be_stable": true, "transition_levels": [{"charges": "+1/0", "above_valence_band_eV": 1.86, "below_conduction_band_eV": 0.07, "kind": "shallow donor"}], "formation_energy_with_fermi_level_at_valence_band_top_eV": {"+1": 0.06, "0": 1.92, "-1": 4.49}, "formation_energy_with_fermi_level_in_mid_gap_eV": 1.02, "growth_for_these_energies": {"chemical_potentials_from_elements_at_0_K_eV": {"Cl": -1.43, "O": -0.9}, "in_equilibrium_with": ["elemental Hg", "solid CdO from the Materials Project", "solid Hg₃OCl from the Materials Project"]}}, "ground_state": {"method": "r²SCAN", "program": "our DFT code", "energy_above_hull_meV_per_atom": 0, "magnetic_order": "none"}, "notes_on_the_results": {"notes": ["The perfect crystal gains by a distortion that a defect or a carrier set off in another calculation, so it is probably unstable at 0 K, and these numbers are for the undistorted form.", "Aligned by the mean electrostatic potential, HSE06's valence-band top lies 0.70 eV below r²SCAN's, and its conduction-band bottom 0.30 eV above r²SCAN's, whose gap is 0.93 eV with the supercell's settings. These values leave out spin–orbit coupling, which widens the ground state's gap by 0.04 eV. Unless it is said below, a deep level stays put while those edges move, so its depth changes by that edge's shift.", "The formation energies and levels are from single points in our DFT code with r²SCAN, at the same k-point, on the structures that VASP relaxed: the perfect cell's and the defect's at charges of +1, 0 and −1. The elements' energies are our DFT code's too, as the chemical potentials are. The structures, the spins, the orbitals that decide which states count, the band masses and the changes in the larger supercell are VASP's. So are r²SCAN's own gap and band edges above.", "With r²SCAN, VASP also relaxed the states that are stable or nearly so in a larger supercell, of 128 atoms whose images lie 13.9 Å apart, and corrected them likewise. That changed their energies by −0.01 eV at +1 and +0.03 eV at 0. The results include those changes, while the structures and any other state's energy are the first cell's. Counting from the valence-band top, the first cell alone gave (+1/0) shallow, about 0.069 eV from the conduction-band bottom by a hydrogen-like model.", "The level (+1/0) is shallow: no deeper state of its electron was found by a search that began in PBEsol, and a hydrogen-like model with a calculated band mass of 0.38 free-electron masses binds it by roughly 0.069 eV. No negative state was found to be stable in the gap (though the crossing (+1/−1) lies only 0.28 eV inside the conduction band).", "At a charge of +1, it has 1 Hg at 2.26 Å and 3 Cd at 2.61 to 2.70 Å, where O had 1 Hg at 1.98 Å and 3 Cd at 2.32 Å.", "At a charge of −1 it or the atoms near it can rearrange, but the best such structure that was found misses being stable by 0.63 eV where it comes nearest: it has 3 Cd at 2.55 to 2.95 Å and 2 Hg at 2.63 to 3.05 Å, where O had 1 Hg at 1.98 Å and 3 Cd at 2.32 Å, and lies 0.6 Å off the site, and one Hg atom has moved 1.2 Å off its site.", "By these energies the crystal can't form from O₂ at 1000 K and 1 bar (−1.10 eV for O), so the growth that needs the least of that gas is taken, whether or not it is the best.", "At a charge of −1 the extra electrons spread widely from each of the search's usual starting structures that settled in PBEsol, whose conduction band lies too low. So four distorted starting structures were relaxed again at a k-point where that band lies 1.05 eV higher. The lowest structure that kept those electrons localised gave no such state back at the usual k-point, with its atoms held. A DX centre isn't ruled out.", "The supercell's shape and volume were held, and the strain around this Cl reaches its images, so the formation energies may be too high or too low."]}, "run_times": {"this_property": ["Our DFT code, r²SCAN single point, 5 runs: from 7 s (4 atoms, 147 k-points) to 70 s (64 atoms, 1 k-point, spin-polarised) on 4 vCPUs, summing to 4.2 min.", "Our DFT code, HSE06 single point (4 atoms, 256 k-points): 23 s on 16 vCPUs (AMD EPYC).", "Our DFT code, r²SCAN single point with band energies (4 atoms, 288 k-points, bands at 4 k-points): 6 s on 4 vCPUs (AMD EPYC).", "Our DFT code, r²SCAN DFPT Γ-point phonons, permittivity and Born charges with their ground state (4 atoms, 324 k-points, further k-points of its own for the field's response): 33 s on 16 vCPUs (Intel Xeon).", "pydefect, finite-size charge corrections, 16 runs: 2 to 4 s each on 4 vCPUs (AMD EPYC), summing to 47 s.", "Its runs, timed or not, include those on the perfect crystal, and any on an element, but not those behind its hull of competing phases."]}}